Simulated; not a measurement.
{"formula": "Mg4Ta2O9", "space_group": "P-3c1", "property": "point defect", "of": {"defect": "interstitial O"}, "method": {"name": "HSE06 supercell at one k-point, with the atoms relaxed from where r²SCAN left them after a search in PBEsol, and corrected for its size", "program": "VASP 6.6.1, with our DFT code for the band gap and the permittivities, and pydefect 0.10.1 for the correction", "known_error": "This sort of defect wasn't checked systematically, but donors' levels deeper than 0.1 eV were 0.3 eV from measured ones on average, and anion vacancies' 0.5 eV; those tests had no relaxation in the hybrid."}, "notes": ["Charges from +4 to −2 were calculated, in a supercell of 120 atoms whose images lie 10.3 Å apart. There, at one mean-value k-point, away from Γ, VASP relaxed 47 defect structures with PBEsol, and then, with r²SCAN, the best at each charge that the defect held. A relaxation stops, often at its first step in the second functional, once it is predicted to gain under 4 meV more in the first or 8 meV in the second, and that gain is counted. One that runs out of steps may have up to 50 meV left. The size correction (after Kumagai and Oba) uses a static permittivity of 11.4 to 12.9 by axis.", "Each charge's spin was chosen at a k-point that splits degenerate levels, and in PBEsol unless another came close there, so a higher one may be the true one. Only its likeliest places were calculated, so a lower one may have been missed. Only the nearest neighbours are listed, so longer bonds may be left out.", "The remaining notes are on the crystal's structure and ground state.", "In a wide-gap oxide of Ti, V, Nb, Ta, Mo or W, the gap in r²SCAN is typically 0 to 15% below the measured edge of absorption, by our tests."], "caution": "Some of these results are doubtful; see the notes after them.", "values": {"host_band_gap_eV": 6.04, "stable_charges": [4, 2, 1, 0, -2], "transition_levels": [{"charges": "+4/+2", "above_valence_band_eV": 0.26, "below_conduction_band_eV": 5.78}, {"charges": "+2/+1", "above_valence_band_eV": 0.75, "below_conduction_band_eV": 5.29}, {"charges": "+1/0", "above_valence_band_eV": 0.94, "below_conduction_band_eV": 5.1}, {"charges": "0/-2", "above_valence_band_eV": 3.17, "below_conduction_band_eV": 2.87}]}, "structure": {"cell": {"a": 5.156, "c": 14.03}, "sites": [["Mg", "4d", "1/3", "2/3", 0.0162], ["Mg", "4d", "1/3", "2/3", 0.3094], ["Ta", "4c", 0, 0, 0.1426], ["O", "6f", 0.2885, 0, 0.25], ["O", "12g", 0.0287, 0.3467, 0.9153]], "relaxed_in": "r²SCAN", "starting_structure": "a measured one from the Crystallography Open Database"}, "ground_state": {"method": "r²SCAN", "program": "our DFT code", "energy_above_hull_meV_per_atom": 0, "magnetic_order": "none"}, "notes_on_the_results": {"notes": ["VASP then relaxed the perfect cell and eight of the defect's structures in HSE06, on the same lattice. The perfect cell's atoms moved by up to 0.01 Å, which gained 0.09 eV, and the defect's structures were given the same moves beforehand. The valence-band top is the perfect cell's highest level, moved by r²SCAN's step from its k-point to the true top. The gap of 6.04 eV is HSE06's by our DFT code on r²SCAN's structure, plus the 0.09 eV by which relaxing widened it at the cell's k-point. These values leave out spin–orbit coupling, which narrows the ground state's gap by 0.06 eV.", "With r²SCAN, VASP also ran the states that are stable or nearly so in a larger supercell, of 270 atoms whose images lie 15.5 Å apart, but not every run there finished and came to rest. So they all keep the first cell's energies.", "As the Fermi level rises through the gap, the defect's charge goes from +4 to +2, then +1, then 0, then −2. (+4/+2) lies 0.26 eV above the valence-band top and 5.78 eV below the conduction-band bottom. It takes more than one electron at once (negative U), and there the charge +3 lies 1.08 eV higher. (+2/+1) lies 0.75 eV above the valence-band top and 5.29 eV below the conduction-band bottom. (+1/0) lies 0.94 eV above the valence-band top and 5.10 eV below the conduction-band bottom. (0/−2) lies 3.17 eV above the valence-band top and 2.87 eV below the conduction-band bottom. It takes more than one electron at once (negative U), and there the charge −1 lies 0.36 eV higher.", "Counting from the valence-band top, the study from r²SCAN's energies, in HSE06's gap of 5.95 eV on r²SCAN's structure, has (+2/+1) at 0.49 eV; (+1/0) at 1.07 eV; (0/−2) at 3.09 eV.", "At a charge of −2, it has 2 Ta at 1.97 to 2.04 Å, 2 Mg at 2.19 to 2.23 Å and 3 O at 2.28 to 2.35 Å, and one O atom has moved 1.0 Å away from it. At a charge of 0, it has 1 O at 1.46 Å, and one O atom has moved 0.8 Å away from it. At a charge of +1, with one unpaired electron and 81% of the atoms' spin on two O, it has 1 O at 1.33 Å, and one O atom has moved 0.7 Å away from it. At a charge of +2, it has 2 O at 1.43 Å. At a charge of +4, it has 2 O at 1.44 Å, and one Ta atom has moved 1.3 Å away from it.", "The defect's own relaxation in HSE06 gained 1.80 eV at +4, 0.12 eV at +3, 0.10 eV at +2, 0.09 eV at +1, 0.07 eV at 0, 0.02 eV at −1 and 0.01 eV at −2.", "The following capture's numbers are only for information, and aren't settled, since one of its two states isn't counted as stable. At a charge of −1 the defect can capture an electron from the conduction-band bottom, which frees 3.23 eV. The atoms then move, by 4.2 amu^½ Å in mass-weighted distance, and give 2.03 eV to phonons, so the emission peaks at 1.20 eV. Of that relaxation, 0.40 eV is the correction for the cell's size, mostly for the ions' polarisation beyond it. The motion and its forces are only those within the cell. By the forces that set off that motion, the phonons' mean energy is 71 meV, and so the Huang–Rhys factor is 29. That makes the band 0.89 eV wide at half its height in the cold, and 0.95 eV at 300 K. The two states' parabolas cross 0.18 eV up, which is the classical barrier to capture without light. Any error in HSE06's gap passes into these energies. This capture is at the level (−1/−2), 2.81 eV above the valence-band top and 3.23 eV below the conduction-band bottom. That isn't among the levels above, since the state at a charge of −1 misses being stable by 0.36 eV where it comes nearest. In that state, with one unpaired electron and 86% of the atoms' spin on two O, it has 2 Ta at 1.99 to 2.20 Å, 2 O at 1.99 to 2.20 Å and 1 Mg at 2.11 Å.", "At a charge of +2 at least one starting structure didn't settle, or rearranged the whole cell, and is left out. That near the valence-band top, and at so high a charge, (+4/+2) may not lie in the gap at all, given the error of the correction for the cell's size.", "In r²SCAN another spin lay about as low at a charge of +2. The hybrid wasn't run with that spin, so such a charge may be more stable than it seems here.", "The charge +1 is stable by only 0.09 eV, which is within this method's error, so it may not be stable at all. In the study in r²SCAN, the last hole at a charge of +2 is bound hardly more deeply, if at all, than one that traps itself in the perfect crystal, which gains 0.86 eV with its self-interaction avoided. So it may belong or pass to the host, and that charge may not be stable. In such a compound of Ta, HSE06's gap may be too wide as well as too narrow, and the levels' depths err with it."]}, "run_times": {"this_property": ["Our DFT code, HSE06 single point with band energies (30 atoms, 36 k-points, bands at 3 k-points): 1.7 min on 16 vCPUs (AMD EPYC).", "Our DFT code, r²SCAN single point with band energies (30 atoms, 72 k-points, bands at 4 k-points): 19 s on 4 vCPUs (Intel Xeon 6975P-C).", "Our DFT code, r²SCAN DFPT Γ-point phonons, permittivity and Born charges with their ground state (30 atoms, 36 k-points, further k-points of its own for the field's response): 61 s on 16 vCPUs (AMD EPYC).", "pydefect, finite-size charge corrections, 65 runs: 2 to 15 s each on 4 vCPUs, summing to 3.5 min.", "Its runs, timed or not, include those on the perfect crystal, and the semilocal search for the defect's structures."]}}